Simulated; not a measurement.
{"formula": "ZrNb5", "space_group": "Cmmm", "property": "optical response and colour of a metal", "method": {"name": "r²SCAN", "program": "dft", "known_error": "In our tests on 21 metals, its reflectance near 633 nm missed the measured one by 4 percentage points in the median, but by 19 to 28 in copper, TiN and AuAl₂, and in an earlier test by 38 in VN."}, "notes": ["The spectrum is that of independent particles, without local fields or spin–orbit coupling. The free electrons' damping isn't calculated, but taken as 0.1 eV. The transitions between bands are smeared by 0.1 eV, and their lifetimes, which would smooth peaks and dips, are left out.", "A reflectance is a flat surface's at normal incidence, and the colour is that of its mirror reflection in daylight. They and ε are means over polarisations. The film is free-standing and has that mean ε, and the sunlight is AM1.5G. The sphere is far smaller than the wavelength, and a value for a range is a mean over photon energy.", "The lowest plasmon is taken as the first energy at which ε₁ rises through zero with an ε₂ under 2, or under 5 if that zero is sharp. The strongest peak of energy loss can lie far higher. Over 8 eV ε₁ often grazes zero, so the plasmon can be many eV wide, and another zero could have counted. Its energy hasn't been tested against measurement."], "structure": {"cell": {"a": 4.725, "b": 10.081, "c": 4.722}, "sites": [["Zr", "2a", 0, 0, 0], ["Nb", "2c", 0.5, 0, 0.5], ["Nb", "4i", 0, 0.327, 0], ["Nb", "4j", 0, 0.1745, 0.5]], "relaxed_in": "r²SCAN", "starting_structure": "a calculated one from the Alexandria database"}, "values": {"unscreened_plasma_energy_of_free_electrons_eV": 6.36, "least_unscreened_plasma_energy_over_polarisations_eV": 5.25, "polarisation_of_plasmon_and_onset": "along c", "lowest_plasmon_eV": 10.34, "interband_onset_eV": null, "reflectance_percent": {"450 nm": 54, "550 nm": 53, "633 nm": 58, "650 nm": 59}, "permittivity_at_633_nm": {"ε1": -5.2, "ε2": 16}, "interband_ε2": {"0.5 eV": 107, "0.75 eV": 52, "1 eV": 32, "1.25 eV": 20, "1.5 eV": 18, "2 eV": 16, "3 eV": 17, "5 eV": 18}, "plasmonic_quality_−ε1/ε2_at_633_nm": 0.32, "colour_CIELAB": {"L*": 78, "a*": 3, "b*": 0, "C*": 3}, "sunlight_absorbed_by_an_opaque_piece_percent": 31, "daylight_through_a_10_nm_film_percent": 25, "width_of_hyperbolic_range_eV": 0.0, "absorption_of_a_small_sphere_in_water_um2_per_um3": {"400 to 700 nm": 15, "700 to 1350 nm": 3.7}, "mean_interband_ε2_from_800_to_2500_nm": 38}, "ground_state": {"method": "r²SCAN", "program": "dft", "energy_above_hull_meV_per_atom": 54, "magnetic_order": "none"}, "notes_on_the_results": {"notes": ["The free electrons' plasma energy is 6.36 eV (6.8 along a, 5.3 along b and 6.9 along c). The plasmon is given for light polarised along c, where the crystal conducts best. That polarisation's ε₁ first rises through zero at 2.39 eV, but with an ε₂ of 18 that is too damped to count as a plasmon. The lowest zero that is sharp, or has little loss, is the plasmon at 10.34 eV.", "Up to 8 eV, the mean ε₂ of the transitions between bands has local peaks of 19 at 2.6 eV and 21 at 4.6 eV. For light polarised along c, the ε₂ of the transitions between bands is already over 1 at 0.3 eV, the lowest energy that is looked at, so no onset is given. A clear window, in which it stays under 1 just above the plasmon, is looked for only where the plasmon lies under 5 eV.", "At 633 nm, depending on the polarisation, it reflects 57% along a, 59% along b and 57% along c, a contrast of 2 points.", "The absorption of a small sphere of it in water has no strong, clear peak between 0.5 and 5 eV. The sphere's plasmon needs ε₁ near −3.5 and a small ε₂.", "From 2.40 eV to 2.62 eV, ε₁ is negative for one polarisation and positive for another, and that is the widest of several such stretches. But to count as hyperbolic it has to be larger in size than ε₂ in both, and no such range is 0.05 eV wide. Within that stretch it comes nearest at 2.52 eV, where ε is 0.56 + 19i along a, −0.57 + 19i along b and 0.26 + 19i along c."]}, "run_times": {"this_property": ["r²SCAN single point with independent-particle optics (6 atoms, 640 k-points, 64 empty bands): 17 min on 4 vCPUs (AMD EPYC)."]}}